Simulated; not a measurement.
{"formula": "BaCa2Si3O9", "space_group": "P-1", "property": "point defect", "of": {"defect": "P on Si's site", "site": ["Si", "2i", 0.2306, 0.7351, 0.4809]}, "method": {"name": "HSE06 supercell at one k-point, with the atoms held where r²SCAN left them after a search in PBEsol, and corrected for its size", "program": "VASP 6.6.1, with our DFT code for the band gap and the permittivities, and pydefect 0.10.1 for the correction"}, "notes": ["Only the nearest neighbours are listed, so longer bonds may be left out.", "The remaining notes are on the crystal's structure and ground state.", "The gap in r²SCAN is typically 20 to 30% too narrow, by our tests."], "caution": "Some of these results are doubtful; see the notes after them.", "values": {"host_band_gap_eV": 6.51, "stable_charges": [1, -1], "transition_levels": [{"charges": "+1/-1", "above_valence_band_eV": 4.79, "below_conduction_band_eV": 1.72}]}, "structure": {"cell": {"a": 6.693, "b": 6.759, "c": 9.622, "alpha": 88.28, "beta": 69.79, "gamma": 77.73}, "sites": [["Ba", "2i", 0.1691, 0.4515, 0.1514], ["Ca", "2i", 0.2261, 0.9379, 0.8277], ["Ca", "2i", 0.2749, 0.2208, 0.4891], ["Si", "2i", 0.2306, 0.7351, 0.4809], ["Si", "2i", 0.2917, 0.9413, 0.1951], ["Si", "2i", 0.3766, 0.4036, 0.7764], ["O", "2i", 0.0385, 0.6407, 0.5866], ["O", "2i", 0.138, 0.8618, 0.3548], ["O", "2i", 0.1534, 0.0087, 0.0892], ["O", "2i", 0.2275, 0.601, 0.8755], ["O", "2i", 0.2337, 0.2669, 0.7366], ["O", "2i", 0.337, 0.8729, 0.5557], ["O", "2i", 0.4001, 0.1134, 0.2328], ["O", "2i", 0.4252, 0.5454, 0.3722], ["O", "2i", 0.4826, 0.7298, 0.1242]], "relaxed_in": "r²SCAN", "starting_structure": "a measured one from the Crystallography Open Database"}, "ground_state": {"method": "r²SCAN", "program": "our DFT code", "energy_above_hull_meV_per_atom": 0, "magnetic_order": "none"}, "notes_on_the_results": {"notes": ["Charges from +1 to −1 were calculated, in a supercell of 90 atoms whose images lie 10.5 Å apart. There, at one mean-value k-point, away from Γ, VASP relaxed 14 defect structures with PBEsol, and then, with r²SCAN, the best at each charge that the defect held. A relaxation stops, often at its first step in the second functional, once it is predicted to gain under 4 meV more in the first or 8 meV in the second, and that gain is counted. One that runs out of steps may have up to 50 meV left. The size correction (after Kumagai and Oba) uses a static permittivity of 8.8 to 12.1 by axis. Of three sites it is on the one that is lowest at a charge of +1, by 0.16 and 0.21 eV in PBEsol. Its other charges were started only there, and on another site its levels may differ.", "VASP then ran HSE06 on four of the defect's structures and on the perfect cell, with the atoms held. Those are the states that were stable in r²SCAN or might become so, and the hybrid hasn't tested any other charge. The valence-band top is the perfect cell's highest level, moved by r²SCAN's step from its k-point to the true top, and the gap of 6.5 eV is HSE06's by our DFT code.", "As the Fermi level rises through the gap, the defect's charge goes from +1 to −1. (+1/−1) lies 4.79 eV above the valence-band top and 1.72 eV below the conduction-band bottom. It takes more than one electron at once (negative U), and there the charge 0 lies 1.17 eV higher.", "Counting from the valence-band top, the study from r²SCAN's energies, in the same gap, has (+1/−1) at 4.70 eV.", "At a charge of +1, it has 4 O at 1.49 to 1.60 Å, where Si had 4 O at 1.58 to 1.69 Å. At a charge of −1, it has 3 O at 1.52 to 1.69 Å, where Si had 4 O at 1.58 to 1.69 Å (of which 1 O is now 3.32 Å away), and lies 1.0 Å off the site, and one O atom has moved 0.7 Å away from the defect's site.", "HSE06 often makes so wide a gap too narrow, by a few tenths of an eV or, in the widest, by over 2 eV, so levels may lie further from one edge or both than is given, and one just inside the true gap may be missed."], "on_the_method": {"known_error": "Twenty donors' levels were 0.13 eV from measured ones on average, but the eight deeper than 0.1 eV were 0.3 off and the worst 1.2."}}, "run_times": {"this_property": ["Our DFT code, r²SCAN single point (30 atoms, 24 k-points): 13 s on 4 vCPUs (AMD EPYC).", "Our DFT code, HSE06 single point with band energies (30 atoms, 18 k-points, bands at 3 k-points): 3.0 min on 16 vCPUs (AMD EPYC).", "Our DFT code, r²SCAN single point with band energies (30 atoms, 60 k-points, bands at 4 k-points): 13 s on 16 vCPUs (AMD EPYC).", "Our DFT code, r²SCAN DFPT Γ-point phonons, permittivity and Born charges with their ground state (30 atoms, 24 k-points, further k-points of its own for the field's response): 80 s on 16 vCPUs (AMD EPYC).", "pydefect, finite-size charge corrections, 20 runs: 2 to 3 s each on 4 vCPUs (AMD EPYC), summing to 48 s.", "Its runs, timed or not, include those on the perfect crystal, and the semilocal search for the defect's structures."]}}